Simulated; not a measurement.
{"film": "amorphous In–Ga–Zn oxide (In:Ga:Zn = 1:4:1)", "defect": "an oxygen vacancy", "series": "Oxygen vacancies in amorphous In–Ga–Zn oxide (In:Ga:Zn = 1:4:1), from site to site", "method": "Plane-wave PAW DFT in our DFT code, at the one k-point (¼, ¼, ¼) and at the film's own fixed lattice. r²SCAN found the structures, with the middle of a smooth cutoff at 330 eV in the searches and then at 540 eV. HSE06, DD-PBE0 and HISS are single points at those structures, at 510 eV. DD-PBE0 has 1/ε∞ = 0.294 of exact exchange, by the film's calculated ε∞, and HISS is a double range-separated hybrid. An even number of electrons was relaxed without spin, and then tested for a lower magnetic state in r²SCAN, but in the hybrids only at saddles with a narrow gap. \"HSE06, relaxed\" is no single point, but has each structure converged again in HSE06. At each charge DFT relaxed starting structures about the site, and for a full shell that stayed there a learned potential proposed more. The lowest form at the site was taken, which needn't be the lowest in the cell. Where hops were searched, it then settled, step by step, into any lower minimum that it reaches with its electrons kept, either over less than 0.2 eV or, if that minimum is no hop away, by a way no higher than its lowest hop. Values are for the settled form unless they say otherwise. A vacancy lies at that O site of the perfect film which is left over when all O are matched to those by the least movement, so it can move while trapped electrons stay on some of the same metals. An ionised one often settles at another site, and its main level then includes that move. Annealing, which wasn't done, would let an ionised one find lower sites and the glass close up further about it, and so raise its levels. A formation energy has the Fermi level at the conduction edge, counts O from ½O₂ and H from ½H₂ at rest, and has Kumagai and Oba's correction for a charge's images. A level (q/q′) is the Fermi level at which those charges tie. Levels are counted from the same method's conduction edge in the perfect cell, with its atoms at rest, so a negative one is in the gap and a positive one in the band. That edge is at Γ, from a 2×2×2 mesh. Electrons that spread over more than a quarter of the atoms are the band's, and give no value. Atoms' shares and charges, lengths and harmonic wavenumbers are r²SCAN's. A free energy adds the ideal gas and three modes for each atom that comes or goes, and no other change in the film's vibrations or edges. To see whether the glass itself had relaxed, each full shell's form was undone, with any missing O put back in the best of up to 25 holes. A form one hop away wasn't, and may include such a gain. It's the end of one of the lowest few hops, and others may end lower. In, Ga and Zn count as bonded to O within 2.65, 2.35 and 2.5 Å, and to H within 2.45, 2.2 and 2.25. A bond to O is broken or made if it passes that by 0.15 Å on both sides. Coordinates are in Å from the O, the vacant site, the H or the middle of two H.", "film's_making": "The film is modelled by 8 cubic, periodic and stoichiometric cells of 174 atoms, with no surface and no hydrogen of their own. A learned potential cooled each from a melt, at 10 K/ps from 1,900 to 700 K, at no pressure. r²SCAN relaxed the cells to zero pressure, though a cube keeps a shear stress of about 1 GPa, and aged them: it put a vacancy (neutral, and +2) or a proton at each O, or a hydride beside each metal atom, relaxed, undid that and relaxed again, and kept any form that was over 0.04 eV lower with no O–O or metal–metal bond. A wider search can still find lower ones. A sputtered or ALD film isn't made so, and its structure may differ.", "known_errors": "At 34 sites r²SCAN's search was repeated with twice the effort and another seed. Of their 60 forms, 49 kept their energy within 0.05 eV. Seven came out lower, by up to 0.4 eV (about 30% of r²SCAN's gap), and four higher, by up to 0.75. Forms in five compositions were relaxed again in cells eight times as large, in r²SCAN at the lower cutoff and with no new search. Some bare vacancies then gave their electrons to the band, and fell by 0.4 to 1.5 eV (30% of r²SCAN's gap or more), so the small cell can hold forms that a film wouldn't. They were all three neutral ones whose filled level lay within 0.3 eV of the conduction edge, three of 13 from there to 0.7, and seven of nine at +1 within 0.6, but none of 13 deeper forms. With electrons kept at the defect, 39 levels moved by 0.05 eV (root mean square; 4% of that gap), and 81 formation energies by 0.06, but 20 others, in which more than five atoms move over 0.5 Å, by 0.18 (15%). At the same structures, 16 r²SCAN levels differed in VASP by 0.04 eV, and 40 formation energies by 0.07 (root mean squares; 3 and 5% of the gap). From each method's conduction edge, 29 levels lay on average 0.57 eV higher in r²SCAN than in the RPA with G₀W₀'s edge, and 0.40 higher in HSE06 (19 and 14% of G₀W₀'s gap). DD-PBE0's and HISS's differed from the RPA's by 2 and 5% of it (root mean squares), though their gaps are 17% wider. Where the ionised vacancy barely stays at its site, how far it settles depends on the search. ", "lab_check": "We found no measured thermodynamic level or formation energy of this defect in an amorphous film, so those and their trends with composition are unchecked. In crystalline ZnO, each method makes the vacancy deep, with no stable +1 charge, as is observed. Its filled level's depth there was 32% (1.0 eV) less than its absorption peak's energy in HSE06, which misses our bar of 0.8 eV, and 9 to 11% less in DD-PBE0 and HISS. With no bar set, 53 neutral vacancies' filled levels in amorphous InGaZnO₄ were compared with the mean optical depths of states in two sorts of transistor, which were put down to vacancies only by comparison with DFT. On average HSE06's were 17 and 31% too shallow, DD-PBE0's 36 and 13% too deep, and HISS's within 15%. HSE06's gap of amorphous InGaZnO₄ is 21% under measured ones, and DD-PBE0's and HISS's are 8 to 9% over.", "cell": {"atoms": "In12 Ga48 Zn12 O102", "side_Å": 12.95, "film's_density_g/cm³": 5.53}, "site": "cell 3, site 72 (Ga3), an O that was chosen at random, apart from its cell's others", "that_O_in_the_perfect_film": {"its_metals_(and_how_many_O_each_has)": "Ga at 1.84 Å (5 O), Ga at 1.86 Å (4 O), Ga at 2.00 Å (5 O)", "Bader_charge_e": -1.32, "electron's_potential_energy_over_the_mean_at_O_eV": -0.15, "atoms_within_3.5_Å_xyz": "O 0.00 0.00 0.00; Ga 1.54 -0.62 0.79; Ga -1.69 -0.58 -0.52; Ga -0.45 1.92 0.30; O -2.18 1.21 -0.30; O 1.34 2.54 0.03; O -1.48 -1.03 -2.27; O 2.84 0.17 -0.60; O -0.23 1.95 2.15; O 0.89 -1.68 2.25; Zn 2.02 0.28 -2.25; O 2.19 -2.26 -0.04; O 2.61 0.44 1.91; O 0.70 1.31 -3.03; O -3.10 -1.51 0.19"}, "cell's_gap_eV": {"r²SCAN": 1.98, "HSE06": 3.14, "DD-PBE0": 4.28, "HISS": 4.07, "HSE06, relaxed": 3.17}, "calculated_static_permittivity_in_the_correction": 11.9, "charges": [{"charge": "+2", "starting_structures": "26, of which 4 went to another place or bonding", "has_settled_at_another_O_site": {"its_metals_(and_how_many_O_each_has)": "Ga at 1.81 Å (4 O), Ga at 1.86 Å (5 O), Zn at 1.98 Å (4 O)", "Bader_charge_e": -1.31, "electron's_potential_energy_over_the_mean_at_O_eV": 0.07}, "from_the_chosen_site_Å": 2.91, "film's_change": {"furthest_move": "O by 2.71 Å", "move_over_0.5_Å": "4 O and 2 Ga", "bonds_broken": "3 Ga–O and 2 Zn–O", "bonds_made": "5 Ga–O and 1 Zn–O"}, "atoms_within_3.5_Å_xyz": "O 0.72 0.39 1.45; Ga -0.83 -0.68 1.55; Zn 2.08 0.10 0.20; O 1.52 0.55 -1.79; Ga -0.05 -0.16 -2.62; O 0.18 -1.97 -1.88; O -1.77 -2.08 0.68; O -1.96 0.57 2.16; O -0.83 1.64 -2.75; O -0.13 -1.95 2.68; O -1.91 -0.79 -2.66; Ga 0.94 1.68 2.76; O 2.94 -1.63 -0.21; Ga 1.77 -2.64 -1.27", "formation_energy_eV": {"r²SCAN": 3.84, "HSE06": 4.11, "DD-PBE0": 5.1, "HISS": 5.06, "HSE06, relaxed": 4.15}, "of_which_the_images'_correction_in_r²SCAN_eV": 0.39, "formation_energy_at_the_chosen_site,_before_it_settles_eV": {"r²SCAN": 4.06, "HSE06": 4.4, "DD-PBE0": 5.41, "HISS": 5.44}}, {"charge": "+1", "starting_structures": "5, of which 2 gave electrons to the conduction band", "trapped_electrons": {"of_the_highest_filled_level": "Ga with 4 O has 35% (and gains 0.50 e), Ga with 4 O has 8% (and gains 0.14 e)", "closest_of_those_metals": "Ga–Ga at 3.28 Å, against 3.27 in the perfect film"}, "film's_change": {"furthest_move": "Ga by 1.26 Å", "move_over_0.5_Å": "1 Ga, 1 In and 1 O", "bonds_broken": "2 In–O", "bonds_made": "2 In–O and 1 Ga–O"}, "trapped_electrons'_Kohn–Sham_level_eV": {"r²SCAN": -0.71, "HSE06": -1.19, "DD-PBE0": -2.16, "HISS": -1.7, "HSE06, relaxed": -1.23}, "formation_energy_eV": {"r²SCAN": 4.46, "HSE06": 4.65, "DD-PBE0": 5.21, "HISS": 5.4, "HSE06, relaxed": 4.67}, "of_which_the_images'_correction_in_r²SCAN_eV": 0.12}, {"charge": "0", "starting_structures": "31, of which 1 gave electrons to the conduction band", "trapped_electrons": {"of_the_highest_filled_level": "Ga with 3 O has 22% (and gains 0.64 e), Ga with 4 O has 21% (and gains 0.62 e)", "closest_of_those_metals": "Ga–Ga at 2.42 Å, against 3.27 in the perfect film"}, "film's_change": {"furthest_move": "Ga by 1.25 Å", "move_over_0.5_Å": "2 Ga, 1 In and 2 O", "bonds_broken": "2 In–O and 1 Ga–O", "bonds_made": "2 In–O and 1 Ga–O"}, "atoms_within_3.5_Å_xyz": "Ga -0.14 1.19 0.34; Ga 1.43 -0.61 0.74; O -2.00 1.06 -0.27; O 1.26 2.45 -0.10; O -0.20 1.87 2.11; O -1.41 -0.96 -2.27; O 0.87 -1.68 2.26; Ga -2.74 -0.39 -1.18; O 2.95 0.17 -0.68; O 2.14 -2.24 -0.05; Zn 2.12 0.27 -2.31; O 2.65 0.40 1.85; O 0.78 1.32 -3.05", "trapped_electrons'_Kohn–Sham_level_eV": {"r²SCAN": -1.32, "HSE06": -2.02, "DD-PBE0": -3.04, "HISS": -2.63, "HSE06, relaxed": -2.06}, "formation_energy_eV": {"r²SCAN": 3.68, "HSE06": 3.53, "DD-PBE0": 3.58, "HISS": 3.79, "HSE06, relaxed": 3.51}}], "level_(+2/0)_from_the_conduction_edge_eV": {"r²SCAN": -0.08, "HSE06": -0.29, "DD-PBE0": -0.76, "HISS": -0.63, "HSE06, relaxed": -0.32}, "stable_charge_at_the_conduction_edge,_before_any_hop": {"r²SCAN": "0", "HSE06": "0", "DD-PBE0": "0", "HISS": "0", "HSE06, relaxed": "0"}, "those_methods_agree_on_it": true, "levels_with_every_charge_at_the_chosen_site_eV": {"(+2/0)": {"r²SCAN": -0.19, "HSE06": -0.44, "DD-PBE0": -0.92, "HISS": -0.83}, "(+2/+1)": {"r²SCAN": 0.4, "HSE06": 0.25, "DD-PBE0": -0.2, "HISS": -0.05}, "(+1/0)": {"r²SCAN": -0.78, "HSE06": -1.13, "DD-PBE0": -1.63, "HISS": -1.61, "HSE06, relaxed": -1.16}}, "correlation_energy_U_there,_the_second_electron's_level_less_the_first's_eV": {"r²SCAN": -1.18, "HSE06": -1.38, "DD-PBE0": -1.43, "HISS": -1.56}, "notes": ["At charge +2, the film doesn't go back once the defect is undone, but in r²SCAN stays 0.50 eV over where it began."], "note_on_the_runs": "A run of rough relaxations has up to four, with the time of all and the steps of the longest.", "run_times": ["rough r²SCAN relaxations of a search, in our DFT code, 51 runs (173 to 174 atoms): 76 to 2,759 s each on 4 vCPUs (AMD EPYC, Intel Xeon).", "relaxations with a learned potential, and not DFT, 2 runs (173 atoms): 5 to 6 s each on one shared H100.", "r²SCAN relaxation and single point, in our DFT code, 6 runs (173 to 174 atoms): 151 to 478 s each on 8 vCPUs (AMD EPYC, Intel Xeon).", "single points in HSE06, DD-PBE0, HISS, with the search for lower states, in our DFT code, 2 runs (173 to 174 atoms): 690 to 748 s each on 16 vCPUs (AMD EPYC).", "HSE06 relaxation and single point, in our DFT code, 2 runs (173 to 174 atoms): 477 to 710 s each on 16 vCPUs (AMD EPYC, Intel Xeon).", "single points in HSE06, DD-PBE0, HISS, with the search for lower states, in our DFT code, 3 runs (173 atoms): 40 to 93 s each on one H100.", "HSE06 relaxation and single point, in our DFT code, 3 runs (173 atoms): 23 to 44 s each on one H100.", "the molecule O₂ in each method, in our DFT code (2 atoms): 68 s on one H200.", "r²SCAN force constants by finite differences, in our DFT code (174 atoms): 180 s on 8 vCPUs (AMD EPYC).", "single points in r²SCAN, HSE06, DD-PBE0, HISS, with the search for lower states, in our DFT code (174 atoms): 3,505 s on 32 vCPUs (Intel Xeon).", "single points in HSE06, with the search for lower states, in our DFT code (174 atoms): 40 s on one H100."]}